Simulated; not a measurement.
{"reaction": "[Al(H₂O)₆]³⁺ + C₁₀H₁₂N₂O₈⁴⁻ ⇌ [Al(C₁₀H₁₂N₂O₈)]⁻ + 6 H₂O", "what": "Binding of C₁₀H₁₂N₂O₈⁴⁻, to give Al(III) with 1 × ethylenediaminetetraacetate, at a net charge of −1", "ligand": {"name": "ethylenediaminetetraacetate", "as_a_neutral_molecule": "C₁₀H₁₆N₂O₈", "SMILES_without_its_movable_protons,_and_with_its_donors_numbered": "[O-:3]C(=[O:7])C[N:1](CC([O-:4])=[O:8])CC[N:2](CC([O-:5])=[O:9])CC([O-:6])=[O:10]"}, "about": "An equilibrium in water at 25 °C and infinite dilution, of the sort that decides what wet etches, cleans and polishes dissolve and keep in solution. A complex here has one central atom, and is given in its lowest form found, with whatever number of bound waters that has. Ions and ligands are crossed to fill series, so many of these species would really precipitate, polymerise or react further, or form too slowly to be seen, and none of that is considered.", "series": ["Binding of C₁₀H₁₂N₂O₈⁴⁻, to give M(III) with 1 × ethylenediaminetetraacetate, at a net charge of −1", "Binding of L, with a charge of −4, to give Al(III) with 1 × L, at a net charge of −1", "Binding of C₁₀H₁₂N₂O₈⁴⁻, to give Al(III) with n × ethylenediaminetetraacetate, at a net charge of +3 − 4n"], "method": {"solvent": "There are two models of the water, both inside a continuum. The fuller one gives each solute 12 explicit outer waters, beyond any that are bound to its centre. The other has no outer waters. The continuum has no hydrogen bonds, and hydrates small or highly charged ions too weakly, so without outer waters a reaction that neutralises charge is often too favourable by many powers of ten.", "structures": "The learned potential OrbMol-v2, with a cheap continuum and corrections from DFT, searched the number of bound waters, the donors, the protons' places, the shape and the conformation. The lowest forms were then relaxed in B3LYP-D4 by PySCF, in C-PCM water with SMD's radii, with def2-SVP on H to F, def2-TZVP on heavier atoms (less the main groups' f functions), and diffuse functions on N, chalcogens and halogens. They were ranked by their free energy in ωB97M-V, the main method, less 8 kJ/mol for each bound water, which is our estimate of its gain from outer waters. The lowest was given outer waters, as were any close second and any likely form with one or two more bound waters, which may last only among outer ones. The lowest of those was then taken, by that method and the potential's vibrations, or by DFT's own where those were in doubt. It's used in every method. The model with no outer waters uses the form from which that cluster was begun, which needn't be its own lowest. Except under its clusters, a species is described below as it is with no outer waters.", "outer_waters": "The learned potential searched about 250 arrangements of the outer waters on that form, and B3LYP-D4 relaxed the whole of the likeliest cluster in which the solute keeps its protons and ligands. Its vibrations are from one-sided differences of DFT's forces, less the potential's estimate of their anharmonic error. A solute X has the chemical potential of X(H₂O)₁₂, less that of (H₂O)₁₂ at a twelfth of the liquid's concentration. One minimum so stands for the liquid's many arrangements. Bound waters may come off as it relaxes, which leaves more than 12 outer ones, and those further ones are subtracted at water's own chemical potential. The solute's conformation isn't searched again among the waters, so it may keep an inner hydrogen bond that they would really open. A free ligand, or an ion with only water's ligands, usually has the mean of two or three independent searches. Any CCSD(T) value with outer waters is ωB97M-V's, plus what CCSD(T) changes in the reaction without them, in which each proton is for this counted as H₃O⁺ less H₂O. There is none if a species has another form among the waters.", "free_energies": "All methods share the terms for nuclear motion: a rigid rotor with B3LYP-D4's unscaled harmonic vibrations, from differences of its forces, with Grimme's free-rotor entropy for modes under about 100 cm⁻¹. Small imaginary wavenumbers, which waters' nearly free turns often give, count as real. The terms include the spin's multiplicity and the symmetry number, which for a complex and its clusters is that of its donors on the nearest ideal polyhedron, halved if it's chiral and its ligand isn't. A linear complex has the whole molecule's, if that is larger. Other forms, conformers and orbital degeneracy aren't counted. Solutes are at 1 mol/L, and water is the pure liquid.", "energies": "Final energies are single points by PySCF, in the def2-TZVPD basis with density fitting, in SMD's continuum of water at 25 °C, with SMD18's radii for Br and I and at least 2 Å for each metal. Elements past Kr have def2's scalar-relativistic core potentials, and there is no other relativity, no spin–orbit coupling and no counterpoise correction. The second continuum is C-PCM, with 1.2 times the van der Waals radii (1.32 Å for H, and at least 2.4 Å for metals) and no surface tensions. The values in a vacuum are on the same structures. There most ions with two or more negative charges don't bind their last electrons, which only the basis holds in.", "water": "With outer waters, a water molecule's chemical potential is the step from (H₂O)₁₂ to (H₂O)₁₃, by the means of about 16 searches of each. Without them, it's that of one molecule in the continuum, at 55.34 mol/L.", "properties": "Charges, spins and Wiberg's bond orders are of ωB97M-V's orbitals in SMD, in intrinsic atomic orbitals that are built on the free atoms' Hartree–Fock orbitals. The frontier levels are that calculation's too, where the lowest empty one is often a diffuse state, and the dipole is about the centre of mass.", "tests": "Of 464 species that were searched again with twice the starts, 13 came out over 14 kJ/mol lower with outer waters, which is 2.5 powers of ten in a constant, and 13 as much higher. The largest fall was 25 kJ/mol. Of 925 searches of outer waters on ions that had several, 1 ended over 25 kJ/mol above their middle one, or the lower of two. Such a stray is left out, but wouldn't be noticed in a complex with a ligand, which nearly always has only one. In 189 reactions with no outer waters, ωB97M-V/def2-QZVPPD was 2.9 kJ/mol from the main method on average (4.2% of their free energies' mean size). In 189 reactions with no outer waters, ωB97M-V by Psi4 was 0.9 kJ/mol from the main method on average (1.3% of their free energies' mean size).", "runs": "The runs below include those on rival forms, whose warnings needn't apply to the forms that are used."}, "results": [{"model": "with 12 outer waters", "equation": "[Al(H₂O)₆]³⁺ + C₁₀H₁₂N₂O₈⁴⁻ ⇌ [Al(C₁₀H₁₂N₂O₈)]⁻ + 6 H₂O", "known_error": "Against 553 binding constants that were measured, or follow from measured constants, ωB97M-V's values with 12 outer waters were 2.5 powers of ten off on average (50% of their mean size), with a mean error of +1.8. The other methods' average misses were: PBE0-D3(BJ) 3.3, r²SCAN-D4 2.9, CCSD(T) 2.5 (on 131). Between like-charged cases that differ only in the ion or the ligand, the 2741 changes were off by 67% of their measured mean size, and 92% of the 1754 of a power of ten or more had the right sign. Within one oxidation state, the 2708 changes were off by 67% of their measured mean size, and 92% of the 1736 of a power of ten or more had the right sign. The check of ωB97M-V, whose marks were 2 powers of ten, 50% and 85%, was missed. For the 80 with a ligand that we class, like this one, as binding by three or more donors, the mean error was +6.2, with a standard deviation of 4.0. For the 6 with this case's charges, the mean error was +11.4, with a standard deviation of 2.8. For the 10 with this ion, the mean error was +3.8, with a standard deviation of 4.7. For the 21 with this ligand, the mean error was +11.7, with a standard deviation of 2.4.", "scatter": "Independent searches of one solute's outer waters scatter by about 6 kJ/mol, which here is a standard deviation of about 1.3 in the value.", "log₁₀ K of binding": {"ωB97M-V": 32.7, "PBE0-D3(BJ)": 36.0, "r²SCAN-D4": 31.8}, "agreement": "The 3 methods agree in sign, and span 4.2, or 13% of ωB97M-V's value. They share the structures and the model of the water, whose errors aren't in that spread."}, {"model": "with no outer waters", "equation": "[Al(H₂O)₆]³⁺ + C₁₀H₁₂N₂O₈⁴⁻ ⇌ [Al(C₁₀H₁₂N₂O₈)]⁻ + 6 H₂O", "known_error": "Against 553 binding constants that were measured, or follow from measured constants, ωB97M-V's values with no outer waters were 9.3 powers of ten off on average (185% of their mean size), with a mean error of +9.3. The other methods' average misses were: PBE0-D3(BJ) 10.0, r²SCAN-D4 10.1, LC-ωPBE-D3(BJ) 10.4, CCSD(T) 9.1 (on 188). Between like-charged cases that differ only in the ion or the ligand, the 2741 changes were off by 121% of their measured mean size, and 93% of the 1754 of a power of ten or more had the right sign. Within one oxidation state, the 2708 changes were off by 120% of their measured mean size, and 93% of the 1736 of a power of ten or more had the right sign. The check of ωB97M-V, whose marks were 2 powers of ten, 50% and 85%, was missed. For the 80 with a ligand that we class, like this one, as binding by three or more donors, the mean error was +16.8, with a standard deviation of 9.9. For the 6 with this case's charges, the mean error was +37.6, with a standard deviation of 11.6. For the 10 with this ion, the mean error was +20.4, with a standard deviation of 11.9. For the 21 with this ligand, the mean error was +27.0, with a standard deviation of 9.8.", "log₁₀ K of binding": {"ωB97M-V": 66.4, "PBE0-D3(BJ)": 67.2, "r²SCAN-D4": 63.7, "LC-ωPBE-D3(BJ)": 71.0}, "agreement": "The 4 methods agree in sign, and span 7.3, or 11% of ωB97M-V's value. They share the structures and the model of the water, whose errors aren't in that spread.", "in_another_continuum": {"ωB97M-V in C-PCM": 89.8}}], "free_energy's_parts_kJ_per_mol": {"ωB97M-V energy in a vacuum": -4107.2, "ωB97M-V SMD solvation": 3839.5, "B3LYP-D4 nuclear motion, with spin and symmetry": -111.2, "total with no outer waters": -378.9, "ωB97M-V change to the model with outer waters": 192.0, "total with 12 outer waters": -186.9}, "species": [{"species": "[Al(H₂O)₆]³⁺", "spin": "singlet", "coordination_number": 6, "shape": "octahedral", "bonds_to_the_centre": [{"donor": "H₂O", "B3LYP-D4_lengths_Å": [1.901, 1.901, 1.902, 1.902, 1.902, 1.903], "ωB97M-V_bond_orders": [0.38, 0.38, 0.38, 0.38, 0.37, 0.38]}], "ωB97M-V_charges_e": {"Al": 1.6, "H₂O, on average": 0.23}, "most_positive_proton": {"on": "O", "ωB97M-V_charge_e": 0.462, "B3LYP-D4_bond_length_Å": 0.973}, "ωB97M-V_levels_eV": {"highest filled": -13.354, "lowest empty": 0.156}, "ωB97M-V_dipole_D": 2.11, "ωB97M-V_SMD_solvation_energy_kJ_per_mol": -1971.8, "B3LYP-D4_zero_point_energy_kJ_per_mol": 400.5, "B3LYP-D4_symmetric_stretch_of_the_bonds_to_the_centre_cm⁻¹": 475, "symmetry_number": 24, "searched": {"relaxations by the learned potential": 264, "constitutions ranked by DFT": 7, "forms that DFT began to relax": 2}, "its_clusters_with_outer_waters": [{"hydrogen_bonds_given_to_the_outer_waters": 12, "hydrogen_bonds_taken_from_them": 1, "ωB97M-V_charge_on_them_e": 1.05, "B3LYP-D4_bonds_to_the_centre_Å": {"H₂O": [1.897, 1.899, 1.904, 1.906, 1.91, 1.936]}, "ωB97M-V_chemical_potential_less_that_with_no_outer_waters_kJ_per_mol": -100.9}, {"hydrogen_bonds_given_to_the_outer_waters": 12, "hydrogen_bonds_taken_from_them": 1, "ωB97M-V_charge_on_them_e": 1.06, "B3LYP-D4_bonds_to_the_centre_Å": {"H₂O": [1.897, 1.903, 1.908, 1.912, 1.913, 1.917]}, "ωB97M-V_chemical_potential_less_that_with_no_outer_waters_kJ_per_mol": -102.1}, {"hydrogen_bonds_given_to_the_outer_waters": 12, "hydrogen_bonds_taken_from_them": 1, "ωB97M-V_charge_on_them_e": 1.04, "B3LYP-D4_bonds_to_the_centre_Å": {"H₂O": [1.903, 1.906, 1.907, 1.907, 1.916, 1.925]}, "ωB97M-V_chemical_potential_less_that_with_no_outer_waters_kJ_per_mol": -100.4}]}, {"species": "C₁₀H₁₂N₂O₈⁴⁻", "spin": "singlet", "ωB97M-V_most_negative_donor's_charge_e": -0.8, "ωB97M-V_levels_eV": {"highest filled": -7.867, "lowest empty": 1.064}, "ωB97M-V_dipole_D": 9.21, "ωB97M-V_SMD_solvation_energy_kJ_per_mol": -2376.1, "B3LYP-D4_zero_point_energy_kJ_per_mol": 605.6, "symmetry_number": 1, "searched": {"relaxations by the learned potential": 352, "constitutions ranked by DFT": 1, "forms that DFT began to relax": 5}, "its_clusters_with_outer_waters": [{"hydrogen_bonds_given_to_the_outer_waters": 0, "hydrogen_bonds_taken_from_them": 13, "ωB97M-V_charge_on_them_e": -1.1, "ωB97M-V_chemical_potential_less_that_with_no_outer_waters_kJ_per_mol": -44.9}, {"hydrogen_bonds_given_to_the_outer_waters": 0, "hydrogen_bonds_taken_from_them": 13, "ωB97M-V_charge_on_them_e": -1.1, "ωB97M-V_chemical_potential_less_that_with_no_outer_waters_kJ_per_mol": -43.7}, {"hydrogen_bonds_given_to_the_outer_waters": 0, "hydrogen_bonds_taken_from_them": 13, "ωB97M-V_charge_on_them_e": -1.13, "ωB97M-V_chemical_potential_less_that_with_no_outer_waters_kJ_per_mol": -47.0}]}, {"species": "[Al(C₁₀H₁₂N₂O₈)]⁻", "spin": "singlet", "coordination_number": 6, "shape": "distorted octahedral", "opposite_each_other": ["amine N of C₁₀H₁₂N₂O₈ and carboxyl O of C₁₀H₁₂N₂O₈", "amine N of C₁₀H₁₂N₂O₈ and carboxyl O of C₁₀H₁₂N₂O₈", "carboxyl O of C₁₀H₁₂N₂O₈ and carboxyl O of C₁₀H₁₂N₂O₈"], "bonds_to_the_centre": [{"donor": "carboxyl O of C₁₀H₁₂N₂O₈", "B3LYP-D4_lengths_Å": [1.865, 1.866, 1.888, 1.888], "ωB97M-V_bond_orders": [0.44, 0.44, 0.41, 0.41]}, {"donor": "amine N of C₁₀H₁₂N₂O₈", "B3LYP-D4_lengths_Å": [2.084, 2.084], "ωB97M-V_bond_orders": [0.29, 0.29]}], "ωB97M-V_charges_e": {"Al": 1.37, "C₁₀H₁₂N₂O₈": -2.37}, "ωB97M-V_levels_eV": {"highest filled": -10.008, "lowest empty": 0.819}, "ωB97M-V_dipole_D": 19.77, "ωB97M-V_SMD_solvation_energy_kJ_per_mol": -323.6, "B3LYP-D4_zero_point_energy_kJ_per_mol": 635.6, "symmetry_number": 1.0, "searched": {"relaxations by the learned potential": 1188, "constitutions ranked by DFT": 45, "forms that DFT began to relax": 8}, "other_forms": [{"form": "[Al(C₁₀H₁₂N₂O₈)(H₂O)]⁻", "spin": "singlet", "shape": "octahedral", "donors": {"carboxyl O of C₁₀H₁₂N₂O₈": 3, "amine N of C₁₀H₁₂N₂O₈": 2, "H₂O": 1}, "free_energy_above_it_with_no_outer_waters_kJ_per_mol": {"ωB97M-V": 25.8, "PBE0-D3(BJ)": 19.4, "r²SCAN-D4": 15.2, "LC-ωPBE-D3(BJ)": 26.6}}], "B3LYP-D4_harmonic_wavenumbers_cm⁻¹": "50 57 63 81 121 121 187 200 210 234 256 269 276 288 333 342 368 372 397 409 422 442 472 488 497 525 544 545 554 564 584 596 631 672 741 743 748 761 856 891 932 937 947 950 979 979 983 991 1008 1031 1058 1113 1122 1124 1185 1223 1251 1284 1286 1301 1316 1328 1331 1332 1339 1355 1359 1374 1393 1394 1402 1431 1434 1446 1448 1476 1482 1673 1679 1684 1698 3072 3076 3079 3080 3082 3083 3130 3136 3137 3142 3144 3144", "B3LYP-D4_atoms_Å": "Al 0.000 0.000 0.000; O -0.255 1.789 0.461; C -1.358 2.334 0.043; O -1.757 3.443 0.398; C -2.185 1.483 -0.933; N -1.306 0.471 -1.555; C -0.498 1.060 -2.656; C 0.994 0.850 -2.444; O 1.323 0.360 -1.298; O 1.799 1.158 -3.327; C -1.952 -0.804 -1.967; C -0.901 -1.915 -1.962; N -0.269 -1.972 -0.616; C -1.152 -2.635 0.380; C -1.822 -1.631 1.305; O -2.698 -1.996 2.093; O -1.389 -0.420 1.207; C 1.105 -2.513 -0.558; C 1.843 -1.872 0.628; O 1.350 -0.747 1.049; O 2.843 -2.409 1.106; H -2.676 2.127 -1.677; H -2.965 0.979 -0.346; H -0.792 0.638 -3.628; H -0.668 2.144 -2.712; H -2.405 -0.713 -2.965; H -2.759 -1.028 -1.256; H -0.117 -1.715 -2.704; H -1.365 -2.879 -2.220; H -0.562 -3.313 1.013; H -1.919 -3.245 -0.119; H 1.122 -3.608 -0.470; H 1.648 -2.232 -1.470", "its_clusters_with_outer_waters": [{"hydrogen_bonds_given_to_the_outer_waters": 0, "hydrogen_bonds_taken_from_them": 9, "ωB97M-V_charge_on_them_e": -0.44, "B3LYP-D4_bonds_to_the_centre_Å": {"carboxyl O of C₁₀H₁₂N₂O₈": [1.875, 1.877, 1.877, 1.879], "amine N of C₁₀H₁₂N₂O₈": [2.075, 2.082]}, "ωB97M-V_chemical_potential_less_that_with_no_outer_waters_kJ_per_mol": -8.5}], "the_first_cluster's_B3LYP-D4_atoms_Å": "Al 0.000 0.000 0.000; O -0.153 1.739 0.692; C -1.313 2.295 0.541; O -1.656 3.327 1.127; C -2.285 1.571 -0.394; N -1.526 0.639 -1.253; C -0.892 1.348 -2.397; C 0.607 1.098 -2.453; O 1.107 0.494 -1.433; O 1.272 1.481 -3.422; C -2.257 -0.581 -1.695; C -1.245 -1.691 -1.974; N -0.414 -1.896 -0.755; C -1.149 -2.648 0.297; C -1.571 -1.745 1.441; O -2.262 -2.190 2.370; O -1.159 -0.533 1.380; C 0.935 -2.459 -0.974; C 1.858 -1.966 0.144; O 1.482 -0.879 0.740; O 2.892 -2.578 0.428; H -2.869 2.299 -0.973; H -2.979 1.005 0.243; H -1.352 1.050 -3.349; H -1.034 2.433 -2.296; H -2.854 -0.375 -2.595; H -2.949 -0.875 -0.895; H -0.579 -1.417 -2.802; H -1.764 -2.619 -2.256; H -0.512 -3.440 0.718; H -2.038 -3.141 -0.121; H 0.933 -3.557 -1.009; H 1.342 -2.085 -1.924; O 3.540 -5.012 -0.769; H 3.569 -5.645 -0.037; H 3.293 -4.159 -0.346; O -3.420 2.310 3.300; H -2.653 2.102 3.889; H -3.008 2.738 2.529; O -0.875 1.479 7.489; H -1.012 0.501 7.537; H -1.596 1.862 8.011; O 3.687 -2.540 3.175; H 3.511 -2.565 2.212; H 2.999 -1.922 3.501; O 0.058 2.650 -5.622; H -0.046 1.935 -6.268; H 0.474 2.218 -4.839; O -0.925 -1.093 4.629; H -1.121 -0.121 4.612; H -1.500 -1.489 3.942; O 1.027 2.075 3.276; H 0.651 2.061 2.371; H 1.345 1.152 3.409; O -4.400 -0.239 2.732; H -4.016 0.653 2.897; H -3.636 -0.845 2.687; O -4.025 4.669 0.460; H -3.207 4.172 0.679; H -4.733 4.167 0.891; O -1.149 -1.270 7.351; H -2.025 -1.586 7.616; H -1.138 -1.334 6.364; O 1.607 -0.652 3.540; H 0.732 -0.913 3.914; H 1.521 -0.775 2.572; O -1.237 1.611 4.761; H -1.083 1.702 5.731; H -0.406 1.886 4.299"}], "run_times": ["a search by a learned potential (OrbMol-v2, with a cheap continuum), with single points by B3LYP-D4 in C-PCM water in PySCF, 2 runs (3 to 22 atoms): 18 to 154 s each on 8 vCPUs (AMD EPYC).", "relaxation of the likeliest forms by B3LYP-D4 in C-PCM water, in PySCF (19 atoms): 181 s on 8 vCPUs (AMD EPYC).", "a search by a learned potential (OrbMol-v2, with a cheap continuum), with single points and forces by B3LYP-D4 in C-PCM water in PySCF (22 atoms): 209 s on 8 vCPUs (AMD EPYC).", "relaxation of the likeliest forms by B3LYP-D4 in C-PCM water, in PySCF (3 atoms): 17 s on 4 vCPUs (AMD EPYC).", "vibrations by B3LYP-D4 in C-PCM water, in PySCF (3 atoms): 5 s on 4 vCPUs (AMD EPYC).", "def2-TZVPD single points in PySCF, in four functionals in SMD water, and in ωB97M-V also in C-PCM and a vacuum, 3 runs (3 to 19 atoms): 11 to 434 s each on 4 vCPUs (AMD EPYC).", "vibrations by B3LYP-D4 in C-PCM water, in PySCF (19 atoms): 289 s on 16 vCPUs (AMD EPYC).", "a search of outer waters by a learned potential (OrbMol-v2, with a cheap continuum), 7 runs (55 to 69 atoms): 811 to 1,637 s each on 32 vCPUs (AMD EPYC, Intel Xeon).", "relaxation with outer waters by B3LYP-D4 in C-PCM water, in PySCF, 3 runs (55 atoms): 886 to 1,426 s each on 16 vCPUs (AMD EPYC).", "vibrations with outer waters by B3LYP-D4 in C-PCM water, in PySCF, 26 runs (55 to 69 atoms): 1,519 to 3,950 s each on 32 vCPUs (AMD EPYC, Intel Xeon).", "def2-TZVPD single points in PySCF, in three functionals in SMD water, 3 runs (55 atoms): 827 to 2,255 s each on 16 vCPUs (AMD EPYC).", "a search by a learned potential (OrbMol-v2, with a cheap continuum), with single points by B3LYP-D4 in C-PCM water in PySCF, 2 runs (32 to 45 atoms): 749 to 1,192 s each on 16 vCPUs (AMD EPYC).", "relaxation of the likeliest forms by B3LYP-D4 in C-PCM water, in PySCF, 2 runs (32 to 36 atoms): 1,171 to 1,535 s each on 16 vCPUs (AMD EPYC).", "def2-TZVPD single points in PySCF, in four functionals in SMD water, and in ωB97M-V also in C-PCM and a vacuum, 4 runs (32 atoms): 1,135 to 1,642 s each on 8 vCPUs (AMD EPYC).", "vibrations by B3LYP-D4 in C-PCM water, in PySCF, 3 runs (32 to 36 atoms): 958 to 1,975 s each on 32 vCPUs (AMD EPYC).", "relaxation with outer waters by B3LYP-D4 in C-PCM water, in PySCF, 4 runs (68 to 69 atoms): 1,056 to 1,277 s each on 32 vCPUs (AMD EPYC).", "def2-TZVPD single points in PySCF, in three functionals in SMD water, 4 runs (68 to 69 atoms): 1,229 to 1,363 s each on 60 vCPUs (Intel Xeon).", "a search by a learned potential (OrbMol-v2, with a cheap continuum), with single points and forces by B3LYP-D4 in C-PCM water in PySCF, 2 runs (45 atoms): 1,362 to 1,820 s each on 16 vCPUs (AMD EPYC, Intel Xeon).", "def2-TZVPD single points in PySCF, in four functionals in SMD water, and in ωB97M-V also in C-PCM and a vacuum, 4 runs (33 to 36 atoms): 809 to 1,184 s each on 16 vCPUs (AMD EPYC, Intel Xeon).", "a search for forms with more bound waters by a learned potential (OrbMol-v2, with a cheap continuum), with single points by B3LYP-D4 in C-PCM water in PySCF (36 atoms): 230 s on 16 vCPUs (AMD EPYC)."]}